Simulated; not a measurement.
{"formula": "Rb2KBP2", "space_group": "C2/c", "property": "refractive index and optical absorption", "method": {"name": "r²SCAN+rVV10 by independent particles, moved to HSE06's gap, without excitons, local fields, phonons or spin–orbit coupling", "program": "dft", "known_error": "In our tests on 54 crystals with direct gaps over 1.2 eV, it missed the refractive index measured below the gap by 3% on average, while Abbe numbers were about a quarter too high, and absorption near the edge was often only half the measured."}, "notes": ["Local fields, which are strong in a molecule or a molecular ion, would lower the index most along its bonds, and can halve the birefringence.", "The onsets share the error of HSE06's gap. In our tests on 150 semiconductors to which it gave 1 to 4 eV, HSE06 missed the measured gap by 0.3 eV on average, and was up to about 1 eV too narrow in ionic ones.", "Coordinates of k are in the reciprocal axes of the conventional cell.", "The remaining notes are on the crystal's structure and ground state.", "The gap in r²SCAN+rVV10 is typically 20 to 30% too narrow, by our tests."], "values": {"refractive_index_at_long_wavelengths": 2.14, "electronic_permittivity": 4.57, "refractive_index_at_589_nm": 2.37, "refractive_index_at_589_nm_by_polarisation": {"at 51° from c": 2.02, "along b": 2.03, "at 30° from a": 2.95}, "birefringence_at_long_wavelengths": 0.592, "birefringence_at_589_nm": 0.933, "abbe_number": null, "onset_of_direct_absorption_at_1_per_μm_eV": 2.69, "onset_above_band_gap_eV": 0.33, "onset_of_direct_absorption_at_10_per_μm_eV": 2.86, "direct_absorption_at_589_nm_per_μm": 0, "efficiency_of_an_ideal_solar_cell_0.5_μm_thick_by_direct_absorption_percent": 7.9}, "structure": {"cell": {"a": 9.28, "b": 9.192, "c": 9.252, "beta": 111.08}, "sites": [["Rb", "8f", 0.2036, 0.0507, 0.4836], ["K", "4e", 0, 0.6512, 0.25], ["B", "4e", 0, 0.2875, 0.25], ["P", "8f", 0.1241, 0.2835, 0.1426]], "relaxed_in": "r²SCAN+rVV10", "starting_structure": "a calculated one, made by putting other elements into a structure from the Materials Project or the Crystallography Open Database and relaxing it with the learned potential PET-OMat"}, "ground_state": {"method": "r²SCAN+rVV10", "program": "dft", "energy_above_hull_meV_per_atom": 9, "magnetic_order": "none"}, "notes_on_the_results": {"notes": ["Every transition is moved up by 0.45 eV, which makes the least direct gap 2.49 eV, as in HSE06. The band gap in HSE06 is 2.36 eV, and without phonons nothing is absorbed between the two.", "The transition across r²SCAN+rVV10's least direct gap, at a point near k = (0.6, 0, −0.44), is forbidden or nearly so: its Kane energy 2|p|²/m is under 0.01 eV. The first transition at that point whose mean Kane energy is 1 eV or more lies 0.28 eV higher.", "Some polarisation reaches 1 per μm at 2.67 eV, and at 2.98 eV all of them do, a spread of 0.31 eV. The first polarisation lies at 34° from c and the last along b, 90° apart.", "Up to 9 eV, the mean ε₂, smoothed by 0.1 eV, has peaks of 6.4 at 4.0 eV, 4.4 at 5.5 eV and 4.5 at 7.2 eV.", "The mean index rises by 0.3116 from 656 to 486 nm, for an Abbe number of 4.4, which doesn't count, since the crystal absorbs at or near those wavelengths.", "Sunlight (AM1.5G) offers 8.1 mA/cm² above the band gap of 2.36 eV, of which a film 500 nm thick on a mirror, with no reflection at its front, absorbs 4.2 by direct transitions. With only the radiative loss of a perfect absorber with that gap, a film's efficiency would be 7.9%."]}, "run_times": {"this_property": ["HSE06 single point with band energies (12 atoms, 30 k-points, bands at 6 k-points): 26 s on 16 vCPUs (Intel Xeon).", "r²SCAN+rVV10 single point with independent-particle optics (12 atoms, 45 k-points, 105 bands, k·p interpolation between the k-points): 69 s on 4 vCPUs (Intel Xeon).", "r²SCAN+rVV10 single point with independent-particle optics (12 atoms, 45 k-points, 1 k-point for the optics, 24 empty bands): 39 s on 4 vCPUs (Intel Xeon).", "Together these used 14 vCPU-minutes."]}}